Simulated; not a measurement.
{"formula": "Rb3Tl3SnO8", "space_group": "R-3m", "property": "spin–orbit splittings at the band edges", "method": {"name": "r²SCAN with spin–orbit coupling", "program": "dft", "known_error": "In our tests on 11 semiconductors with no atom heavier than tellurium, r²SCAN's split-off energies were typically 5% under the measured ones (in Carrier and Wei, arXiv:cond-mat/0403409), while its gaps are usually too narrow, and its spin splittings have had only one test against measurement (Sakano et al., arXiv:1205.3005)."}, "notes": ["The bands, and so the gap, were made self-consistent with spin–orbit coupling, with no atom moved.", "The crystal has an inversion, which with time reversal keeps every level twofold, so no band's spins are split.", "Coordinates of k are in the reciprocal axes of the conventional cell.", "The remaining notes are on the crystal's structure and ground state.", "The gap of an oxide of Zn, Cd, In or tetravalent Sn in r²SCAN is often half the real one."], "values": {"r²SCAN_gap_without_the_coupling_eV": 1.43, "r²SCAN_gap_with_the_coupling_eV": 1.43, "valence_top_at": "zone-boundary point k = (0, 0, 1.5)", "conduction_bottom_at": "Γ", "valence_spin_splitting_meV": 0, "valence_spin_splitting_coefficient_α_eV_Å": 0, "conduction_spin_splitting_meV": 0, "conduction_spin_splitting_coefficient_α_eV_Å": 0}, "structure": {"cell": {"a": 6.771, "c": 19.7}, "sites": [["Rb", "9d", 0.5, 0, 0.5], ["Tl", "9e", 0.5, 0, 0], ["Sn", "3a", 0, 0, 0], ["O", "6c", 0, 0, 0.2743], ["O", "18h", 0.1525, 0.8475, 0.0572]], "relaxed_in": "r²SCAN", "starting_structure": "a calculated one from the Alexandria database"}, "ground_state": {"method": "r²SCAN", "program": "dft", "energy_above_hull_meV_per_atom": 2, "magnetic_order": "none"}, "notes_on_the_results": {"notes": ["Without the coupling, the valence edge at the zone-boundary point k = (0, 0, 1.5) has three levels within 68 meV. With it, the second pair of levels there lies 48 meV lower than the first, and the third 98 meV lower. The closest fit to one threefold level has a split-off energy of 58 meV. That doesn't count as a value, since without the coupling another level lies only 203 meV beyond them, and may be among those pairs.", "Without the coupling, the conduction edge isn't a threefold level that lies clear of the other bands, so it gets no split-off energy."]}, "run_times": {"this_property": ["r²SCAN+SOC single point with band energies (15 atoms, 50 k-points, with a search for the band edges over many further k-points): 7 s on 16 vCPUs (AMD EPYC)."]}}